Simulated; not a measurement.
{"formula": "VGaAl", "space_group": "Cmmm", "property": "relaxed structure and formation energy", "method": {"name": "r²SCAN", "program": "dft", "known_error": "On alloys and other crystals with few anions or none in our tests, it missed measured formation enthalpies by 0.05 eV per atom and volumes by 1.5% on average. Its competing phases and elements may have used any of our builds. Put on one zero, their energies agreed within 0.13 meV per atom in nine of ten, but about one magnetic run in fifty ended in another state."}, "notes": ["A learned potential took the relaxation's first steps, and DFT finished it. No distortion of lower symmetry was looked for, except any that an order of spins or orbitals brings, so the crystal may be unstable against one.", "The hull is built from a list of measured and predicted phases of these elements, in the same method. Most of those were relaxed by a learned potential and then loosely by DFT, which in a few left the potential's cell as it was.", "In our tests the cohesive energies of 22 transition metals missed by 0.4 eV per atom on average, and a compound carries its elements' errors in proportion.", "The states at the Fermi level are averaged over about 0.1 eV.", "The formation energy is relative to bcc V, α-Ga and fcc Al.", "Our list of phases has no other structure of this formula, so none was compared."], "values": {"formation_energy_eV_per_atom": -0.224, "energy_above_hull_meV_per_atom": 94, "cohesive_energy_eV_per_atom": 3.92, "band_gap_eV": 0.0, "states_at_fermi_level_per_eV_per_atom": 0.32, "unenhanced_sommerfeld_coefficient_mJ_per_K2_per_mol_of_atoms": 0.75, "density_g_per_cm3": 5.33, "volume_Å3_per_atom": 15.32, "magnetic_order": "none", "dimensions_of_bonding": 3, "is_polar": false, "nearest_neighbours_Å": {"Ga–Al": 2.56, "V–V": 2.58}, "neighbours": {"V": "4 V (1 at 2.58, 2 at 2.68 and 1 at 2.76 Å), 4 Ga at 2.69 Å and 4 Al at 2.72 Å [cuboctahedron]", "Ga": "3 Al (1 at 2.56 and 2 at 2.67 Å), 2 Ga at 2.68 Å and 4 V at 2.69 Å", "Al": "3 Ga (1 at 2.56 and 2 at 2.67 Å), 2 Al at 2.68 Å and 4 V at 2.72 Å"}, "lowest_mixture_of_other_formulas": [{"formula": "VAl3", "space_group": "I4/mmm", "share_of_atoms": 0.444, "formation_energy_eV_per_atom": -0.336, "structure_is_from": "the Materials Project"}, {"formula": "VGa", "space_group": "P4/mmm", "share_of_atoms": 0.296, "formation_energy_eV_per_atom": -0.301, "structure_is_by_analogy": true}, {"formula": "V2Ga5", "space_group": "P4/mbm", "share_of_atoms": 0.259, "formation_energy_eV_per_atom": -0.305, "structure_is_from": "the Materials Project"}], "energy_above_that_mixture_meV_per_atom": 94}, "structure": {"cell": {"a": 5.333, "b": 12.847, "c": 2.684}, "sites": [["V", "4g", 0.2415, 0, 0], ["Ga", "4j", 0, 0.3532, 0.5], ["Al", "4j", 0, 0.1542, 0.5]], "relaxed_in": "r²SCAN", "before_relaxation": {"source": "a calculated one from the Alexandria database", "space_group": "Cmmm", "cell": {"a": 5.37, "b": 12.907, "c": 2.706}, "sites": [["V", "4g", 0.2419, 0, 0], ["Ga", "4j", 0, 0.3523, 0.5], ["Al", "4j", 0, 0.1538, 0.5]]}}, "notes_on_the_results": {"notes": ["No lower state came from starting with parallel or opposed spins."]}, "run_times": {"relaxation_and_ground_state": ["The learned potential PET-OMat, first guess at the structure, which DFT may not use (6 atoms): 7 s on 4 vCPUs (AMD EPYC).", "r²SCAN single point, 12 runs: from 8 s (6 atoms, 400 k-points, light settings) to 29 s (6 atoms, 360 k-points, spin-polarised, light settings) on 4 vCPUs (Intel Xeon), summing to 3.2 min.", "r²SCAN single point (12 atoms, 216 k-points, spin-polarised, light settings): 12 s on 16 vCPUs (Intel Xeon).", "r²SCAN relaxation (6 atoms, 400 k-points, 6 steps): 22 s on 4 vCPUs (Intel Xeon).", "r²SCAN single point with band energies (6 atoms, 486 k-points, bands at 374 k-points): 9 s on 16 vCPUs (Intel Xeon).", "Together these used 20 vCPU-minutes."]}}